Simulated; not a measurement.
{"material": "amorphous SiO₂/largely crystalline HfO₂ with an oxide layer of 75% Mg and 25% B", "family": "dipole layers between amorphous silica and largely crystalline hafnia", "design": {"dopant": "Mg", "codopant": "B", "share": 25}, "added_cations_1e14_per_cm2": {"B": 1.81, "Mg": 5.44}, "method": "Learned potentials made this structure. NEP89 quenched the two films, and PET-MAD relaxed them, and then, with every mass set to 25 u, melted the middle of the stack at 5000 K, held it at 3200 K for 4.5 ps, cooled it to 1400 K in 9 ps and then to 100 K, and relaxed it. r²SCAN at 500 eV (PAW, Γ point, dipole correction) then relaxed it for up to 12 steps, towards 0.12 eV/Å. Atoms tagged 0 stayed where the potentials put them, and those tagged 2 moved as one body. The undoped stacks' and crystalline oxides' values were calculated beforehand in the DFT code, with the same PAW files. A threshold shift is the vacuum step of a blank, which is the same stack with a layer of HfO₂, less this stack's.", "check_against_measurements": "This method missed its check: for six elements, differences between mean shifts were 0.32 V off, where 0.25 was allowed and predicting no change gives 0.44. That supports a large change's direction, and not its size. The other quantities are unchecked.", "limits": "There is no silicon channel, gate metal or fixed charge, and the layer was put at the interface by hand. The potentials have no explicit long-range electrostatics. PET-MAD's energies favour large dipoles more than r²SCAN's do, so it probably exaggerates differences between layers. The slab's free faces can set its gap. The melt's height is fixed by an assumed volume for each oxide, which the added thickness mostly repeats.", "note": "This is one small glass. Its step scatters from glass to glass by 0.6 to 1.2 V, depending on the layer, so only the mean of many is a prediction. A state's shares are as the DFT code divides it among the atoms, and another division would give other shares.", "zero_of_the_shifts": "The blank only adds HfO₂ to HfO₂, which should shift nothing, yet its vacuum step lies 0.26 ± 0.05 V from that of the stack with no layer, for an unknown cause. So the zero of these shifts is unsure by about that much, and those from the blank were mostly more negative than the measured ones. This layer's mean shift is negative from the blank and positive from the stack with no layer, so the calculation doesn't show which way it moves a threshold.", "threshold_shift_of_all_cells_V": {"mean": -0.248, "standard_error": 0.075, "cells": 127, "mean_from_the_stack_with_no_layer": 0.017}, "r2SCAN": {"vacuum_step_hafnia_less_silica_eV": -1.852, "slab_gap_eV": 3.037, "highest_filled_state_shares": {"O": 0.95, "Si": 0.03, "Hf": 0.0, "Mg": 0.02, "B": 0.0}, "lowest_empty_state_shares": {"O": 0.41, "Si": 0.0, "Hf": 0.58, "Mg": 0.01, "B": 0.0}, "threshold_shift_V": 0.208, "largest_force_left_eV_per_angstrom": 0.104, "dopants": {"B": {"effective_coordination_number": 2.97, "oxygen_bond_angstrom": 1.377, "share_of_its_oxygens_on_Si": 0.17, "share_of_its_oxygens_on_Hf": 0.83}, "Mg": {"effective_coordination_number": 4.09, "oxygen_bond_angstrom": 2.017, "share_of_its_oxygens_on_Si": 0.43, "share_of_its_oxygens_on_Hf": 0.7}}, "Si_O_Si_bridges": 40, "oxygens_on_one_Si": 15, "O_O_bonds": 0}, "structure_from_the_learned_potentials": {"cell_angstrom": [10.5, 10.5, 28.0], "elements": "O Si Si O O Si Si O O Si O O Si O O O O O Si O O O O O O O O O Si O O Si O O O Si Si O O O Si O O O Si O O Si O O Si Si Si O Si O O O O Si O O Si Si Si O Si Si O O O O O O Hf O Hf Hf O O O O Hf Hf O Hf O O O O O O Hf Hf O O Hf Hf O O Hf O O Hf Hf O O O O Hf Hf O O Hf O O Hf O O O O O Hf O O Hf O Hf O Hf O O O O Hf O O O Hf O O O O Hf Mg O O O O Mg Mg Mg Mg B O O Mg O O B O", "tags": "01110100000101101000111101010101000000001111011110100011100101011101100111221122212122111222121122112212222111121121112212121211122222121122112111111111111111111", "positions_angstrom": [[0.079, 10.281, 7.575], [7.644, 4.445, 13.234], [6.989, 5.728, 10.704], [0.85, 3.536, 9.694], [1.404, 2.57, 7.371], [6.12, 3.497, 8.81], [5.028, 10.358, 6.939], [2.867, 2.865, 5.261], [10.083, 4.404, 7.594], [9.795, 4.608, 5.983], [2.537, 8.238, 8.343], [6.934, 3.052, 13.494], [1.362, 2.436, 5.749], [8.921, 9.005, 11.919], [4.035, 10.374, 10.889], [9.0, 10.304, 5.416], [7.756, 7.122, 10.39], [5.268, 10.115, 8.518], [1.043, 3.939, 8.171], [8.203, 4.44, 5.632], [8.678, 9.259, 9.27], [5.56, 6.084, 11.376], [10.104, 2.602, 11.76], [0.834, 9.09, 10.05], [4.459, 1.349, 6.635], [0.821, 10.099, 12.946], [0.972, 0.906, 5.359], [4.746, 7.99, 9.854], [0.024, 10.211, 5.937], [1.497, 5.063, 12.295], [4.045, 9.175, 6.406], [3.849, 1.753, 14.594], [6.815, 3.069, 7.415], [0.403, 8.743, 5.416], [2.076, 5.134, 7.776], [9.358, 0.05, 8.627], [3.682, 5.298, 7.998], [0.218, 3.483, 5.222], [10.279, 6.094, 5.533], [7.656, 1.917, 5.296], [4.266, 6.675, 10.638], [4.424, 7.197, 15.205], [7.817, 4.715, 11.594], [1.896, 1.503, 10.828], [0.621, 7.326, 6.156], [3.893, 5.463, 9.579], [2.603, 0.774, 15.202], [5.133, 9.552, 10.043], [6.591, 9.539, 10.795], [2.228, 7.192, 5.945], [10.227, 8.864, 12.865], [4.264, 2.882, 6.107], [7.805, 0.562, 6.161], [8.265, 0.832, 7.706], [9.914, 2.841, 13.327], [5.257, 2.616, 9.748], [6.7, 4.913, 9.26], [6.435, 10.212, 6.157], [4.238, 3.925, 7.364], [1.444, 6.516, 11.609], [4.31, 6.599, 7.244], [0.999, 6.539, 10.043], [3.308, 7.849, 6.954], [0.464, 2.148, 10.475], [1.083, 7.876, 9.057], [9.947, 1.149, 9.675], [7.058, 3.302, 5.844], [7.982, 8.709, 10.623], [2.997, 7.102, 11.553], [5.545, 3.432, 5.227], [0.199, 7.421, 7.741], [9.247, 4.229, 13.714], [9.853, 5.442, 17.116], [4.517, 7.237, 19.058], [4.272, 3.745, 21.252], [0.39, 3.748, 22.726], [5.696, 9.04, 18.711], [3.455, 7.225, 17.11], [5.687, 5.5, 20.769], [3.157, 5.494, 20.964], [2.831, 0.243, 22.774], [6.987, 0.134, 18.478], [6.935, 1.994, 22.352], [0.586, 5.247, 18.627], [8.409, 5.495, 20.964], [6.936, 8.993, 22.352], [4.415, 2.064, 17.385], [1.805, 0.271, 18.52], [7.308, 5.588, 17.003], [8.081, 7.243, 22.776], [5.64, 3.748, 22.724], [5.684, 1.998, 20.767], [2.562, 4.168, 13.725], [1.686, 8.992, 22.354], [4.787, 5.467, 17.041], [9.824, 3.601, 19.078], [1.686, 5.494, 22.354], [4.273, 7.245, 21.253], [10.422, 1.21, 16.676], [7.88, 7.836, 15.6], [1.686, 1.994, 22.352], [0.39, 0.247, 22.725], [0.541, 7.503, 12.556], [9.523, 3.745, 21.252], [9.522, 7.246, 21.252], [0.389, 7.249, 22.728], [0.435, 1.998, 20.768], [7.594, 2.158, 16.919], [9.693, 0.342, 19.097], [0.613, 0.773, 14.734], [5.994, 5.522, 18.654], [3.158, 8.994, 20.964], [1.629, 3.377, 17.942], [8.666, 7.084, 17.373], [8.081, 0.243, 22.775], [1.795, 8.281, 17.383], [8.54, 0.423, 17.243], [4.475, 3.873, 19.134], [2.831, 7.241, 22.777], [3.158, 1.996, 20.963], [9.65, 9.035, 14.424], [8.408, 8.995, 20.964], [3.473, 3.926, 17.311], [2.832, 3.744, 22.778], [2.412, 5.714, 18.096], [9.522, 0.245, 21.251], [4.574, 0.238, 19.203], [5.94, 2.024, 18.623], [6.978, 3.772, 18.876], [4.271, 0.245, 21.251], [5.639, 0.249, 22.725], [0.437, 5.499, 20.77], [8.408, 1.996, 20.962], [5.639, 7.248, 22.728], [0.534, 9.09, 18.604], [0.436, 8.998, 20.768], [3.456, 3.192, 15.375], [9.505, 9.014, 17.283], [6.936, 5.494, 22.354], [5.686, 8.998, 20.769], [4.061, 5.448, 13.556], [7.118, 7.474, 18.648], [8.082, 3.744, 22.776], [0.603, 1.842, 18.634], [6.328, 6.447, 15.381], [7.862, 10.208, 15.464], [4.477, 9.034, 17.157], [9.29, 1.512, 14.057], [10.066, 7.177, 19.068], [3.479, 0.263, 17.37], [2.028, 10.09, 11.149], [3.893, 1.861, 11.088], [8.381, 3.94, 17.46], [8.43, 8.994, 15.133], [3.519, 2.395, 13.062], [2.59, 5.715, 15.353], [7.103, 1.537, 14.604], [0.923, 2.7, 14.059], [5.236, 1.069, 14.79], [3.716, 6.171, 14.646], [7.086, 5.756, 13.88]]}, "structure_after_r2SCAN": {"cell_angstrom": [10.5, 10.5, 28.0], "elements": "O Si Si O O Si Si O O Si O O Si O O O O O Si O O O O O O O O O Si O O Si O O O Si Si O O O Si O O O Si O O Si O O Si Si Si O Si O O O O Si O O Si Si Si O Si Si O O O O O O Hf O Hf Hf O O O O Hf Hf O Hf O O O O O O Hf Hf O O Hf Hf O O Hf O O Hf Hf O O O O Hf Hf O O Hf O O Hf O O O O O Hf O O Hf O Hf O Hf O O O O Hf O O O Hf O O O O Hf Mg O O O O Mg Mg Mg Mg B O O Mg O O B O", "tags": "01110100000101101000111101010101000000001111011110100011100101011101100111221122212122111222121122112212222111121121112212121211122222121122112111111111111111111", "positions_angstrom": [[0.079, 10.281, 7.575], [7.84, 4.192, 13.087], [7.148, 5.638, 10.667], [0.862, 3.518, 9.691], [1.404, 2.57, 7.371], [6.167, 3.482, 8.813], [5.028, 10.358, 6.939], [2.867, 2.865, 5.261], [10.083, 4.404, 7.594], [9.795, 4.608, 5.983], [2.537, 8.238, 8.343], [7.221, 2.753, 13.33], [1.362, 2.436, 5.749], [9.025, 8.89, 11.88], [4.119, 10.241, 10.874], [9.0, 10.304, 5.416], [7.946, 7.014, 10.357], [5.268, 10.115, 8.518], [1.043, 3.939, 8.171], [8.203, 4.44, 5.632], [8.716, 9.229, 9.242], [5.731, 6.056, 11.327], [10.285, 2.435, 11.763], [0.826, 8.97, 10.092], [4.459, 1.349, 6.635], [1.018, 9.925, 12.758], [0.972, 0.906, 5.359], [4.804, 7.897, 9.771], [0.024, 10.211, 5.937], [1.685, 4.879, 12.203], [4.045, 9.175, 6.406], [4.095, 1.474, 14.366], [6.815, 3.069, 7.415], [0.403, 8.743, 5.416], [2.076, 5.134, 7.776], [9.358, 0.05, 8.627], [3.682, 5.298, 7.998], [0.218, 3.483, 5.222], [10.279, 6.094, 5.533], [7.656, 1.917, 5.296], [4.403, 6.589, 10.612], [4.766, 6.872, 14.96], [7.981, 4.532, 11.453], [2.002, 1.411, 10.624], [0.621, 7.326, 6.156], [3.972, 5.387, 9.572], [2.854, 0.5, 14.973], [5.208, 9.445, 10.002], [6.658, 9.385, 10.762], [2.228, 7.192, 5.945], [10.412, 8.703, 12.692], [4.264, 2.882, 6.107], [7.805, 0.562, 6.161], [8.265, 0.832, 7.706], [10.094, 2.646, 13.323], [5.322, 2.577, 9.732], [6.769, 4.893, 9.219], [6.435, 10.212, 6.157], [4.238, 3.925, 7.364], [1.602, 6.346, 11.543], [4.31, 6.599, 7.244], [1.138, 6.429, 9.986], [3.308, 7.849, 6.954], [0.558, 2.08, 10.405], [1.109, 7.802, 9.053], [9.964, 1.13, 9.665], [7.058, 3.302, 5.844], [8.076, 8.61, 10.585], [3.135, 6.974, 11.55], [5.545, 3.432, 5.227], [0.199, 7.421, 7.741], [9.425, 4.045, 13.672], [10.302, 5.065, 16.877], [4.952, 6.862, 18.836], [4.737, 3.352, 21.026], [0.855, 3.355, 22.5], [6.118, 8.662, 18.488], [3.842, 6.868, 16.87], [6.152, 5.107, 20.543], [3.623, 5.102, 20.738], [3.297, -0.149, 22.548], [7.416, -0.232, 18.347], [7.4, 1.601, 22.126], [1.019, 4.86, 18.394], [8.874, 5.102, 20.738], [7.401, 8.601, 22.126], [4.84, 1.702, 17.155], [2.216, -0.109, 18.263], [7.747, 5.204, 16.793], [8.546, 6.851, 22.55], [6.106, 3.355, 22.498], [6.15, 1.605, 20.54], [2.748, 3.923, 13.592], [2.152, 8.6, 22.127], [5.221, 5.125, 16.791], [10.256, 3.217, 18.851], [2.151, 5.101, 22.128], [4.738, 6.852, 21.027], [10.757, 0.905, 16.522], [8.268, 7.475, 15.394], [2.151, 1.601, 22.126], [0.856, -0.145, 22.499], [0.65, 7.289, 12.478], [9.988, 3.352, 21.026], [9.988, 6.854, 21.026], [0.855, 6.857, 22.502], [0.901, 1.606, 20.542], [7.924, 1.778, 16.736], [10.125, -0.047, 18.891], [0.874, 0.511, 14.572], [6.432, 5.16, 18.427], [3.624, 8.601, 20.738], [2.08, 3.007, 17.775], [9.102, 6.702, 17.125], [8.547, -0.149, 22.548], [2.184, 7.902, 17.154], [8.909, 0.056, 17.074], [4.933, 3.493, 18.907], [3.296, 6.849, 22.55], [3.623, 1.604, 20.737], [9.942, 8.862, 14.294], [8.873, 8.603, 20.738], [3.902, 3.571, 17.114], [3.297, 3.351, 22.551], [2.849, 5.346, 17.883], [9.987, -0.147, 21.025], [4.989, -0.148, 18.97], [6.365, 1.672, 18.398], [7.42, 3.412, 18.67], [4.736, -0.147, 21.025], [6.105, -0.144, 22.499], [0.902, 5.107, 20.543], [8.873, 1.603, 20.736], [6.105, 6.855, 22.501], [0.936, 8.717, 18.378], [0.902, 8.605, 20.542], [3.747, 2.896, 15.193], [9.904, 8.66, 17.065], [7.402, 5.101, 22.127], [6.152, 8.605, 20.543], [4.315, 5.1, 13.32], [7.55, 7.107, 18.403], [8.547, 3.351, 22.55], [1.03, 1.465, 18.416], [6.637, 6.123, 15.275], [8.084, 9.845, 15.366], [4.907, 8.654, 16.929], [9.511, 1.29, 14.032], [10.489, 6.791, 18.835], [3.912, -0.101, 17.147], [2.137, 10.008, 11.016], [3.99, 1.72, 10.936], [8.807, 3.553, 17.234], [8.725, 8.691, 14.984], [3.678, 2.152, 12.886], [2.909, 5.45, 15.152], [7.36, 1.238, 14.474], [1.119, 2.499, 14.018], [5.476, 0.77, 14.532], [4.041, 5.859, 14.401], [7.215, 5.489, 13.684]]}, "run_times": ["melt and quench of 2 cells with the learned potential PET-MAD, 64 runs (161 atoms): 2,740 to 5,607 s each on 4 vCPUs (AMD EPYC, Intel Xeon).", "r²SCAN relaxation, 128 runs (161 atoms): 110 to 922 s each on 16 vCPUs (AMD EPYC, Intel Xeon).", "HSE06 single point, 4 runs (161 atoms): 529 to 701 s each on 16 vCPUs (AMD EPYC, Intel Xeon)."]}